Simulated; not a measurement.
{"formula": "Na2Zn3ScF12", "space_group": "R-3m", "property": "magnetic ground state among collinear orders", "method": {"name": "r²SCAN", "program": "dft", "known_error": "On oxides and halides that come out as metals without a U in our tests, it told rightly whether a magnet has a net moment or is an antiferromagnet in 25 of 44, and gave moments to 32 of 38 that have no magnetic order. Its competing phases and elements may have used any of our builds. Put on one zero, their energies agreed within 0.13 meV per atom in nine of ten, but about one magnetic run in fifty ended in another state."}, "notes": ["The moments are spins alone, and a site's is that within a sphere whose radius is about 0.4 of its atom's shortest bond.", "A label such as F1 counts that element's sites, in the structure's order.", "Without a U, r²SCAN can turn an insulating oxide or halide with moments into a metal.", "r²SCAN can give a metal moments that are too large, or that the real one lacks, and can choose the wrong order."], "caution": "Some of these results are doubtful; see the notes after them.", "values": {"magnetic_order": "ferromagnetic", "kind_of_order_is_decided_in_this_method": false, "net_moment_μB_per_formula_unit": 0.62, "magnetisation_T": 0.025, "site_moments_μB": {"Zn": 0.09, "F1": 0.06}, "spin_polarisation_at_fermi_level_percent": -24, "list_of_orders": [{"order": "parallel spins", "energy_meV_per_magnetic_atom": 0}, {"order": "no moments", "energy_meV_per_magnetic_atom": 4.9}]}, "structure": {"cell": {"a": 7.235, "c": 18.922}, "sites": [["Na", "6c", 0, 0, 0.2868], ["Zn", "9d", 0.5, 0, 0.5], ["Sc", "3a", 0, 0, 0], ["F", "18h", 0.1232, 0.8768, 0.1899], ["F", "18h", 0.1347, 0.8653, 0.9405]], "relaxed_in": "r²SCAN", "starting_structure": "a calculated one from the Alexandria database"}, "ground_state": {"method": "r²SCAN", "program": "dft", "energy_above_hull_meV_per_atom": 62}, "notes_on_the_results": {"notes": ["By their coarse meshes of k-points, the list's energies can be several meV off.", "The polarisation is averaged over about 0.1 eV, and is negative since it favours the minority spin.", "The magnetic order is undecided, since no order with opposed spins was tried. The values are for parallel spins.", "This is the lowest state found from two collinear starts. The list's distances and energies, per Zn, are from rougher runs with fewer k-points, on the structure relaxed from parallel spins. With the full k-points, and relaxed only where that promised a gain, the best other state lies 1.4 meV per Zn higher.", "The ground state's Fermi level lies about 0.6 eV below a gap of about 5.2 eV, with 1 hole between them for every 18 atoms."]}}